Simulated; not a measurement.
{"formula": "Cu3GeCl2F6", "space_group": "C2/m", "property": "electric field gradients and quadrupole couplings", "method": {"name": "r²SCAN+U (U = 3 eV on Cu)", "program": "our DFT code", "known_error": "In our tests on 74 crystals, none a known magnet or with a U, 83 quadrupole couplings lay typically 10% from the measured ones, but small ones can be far off, and in four salts with nearly degenerate d orbitals Fe's Mössbauer splittings were mostly 1.6 to 3 times too large."}, "notes": ["The gradients are for atoms at rest. Vzz is the tensor's principal value of largest size. A coupling is the size of eQVzz/h, for the isotope's tabulated quadrupole moment Q (Stone, IAEA, INDC(NDS)-0833, 2021). A site's number counts its element's sites in the structure's order.", "The gradients are those of the magnetic state, whose order, uneven filling of the orbitals or slight distortion can give a site a gradient or an asymmetry that the structure's symmetry forbids. Where it makes a site's atoms differ, the largest is given. An NQR line leaves out the hyperfine field of that order, which would split it.", "The remaining notes are on the crystal's structure and ground state.", "r²SCAN+U can choose the wrong magnetic order, or give one to a crystal that really has none."], "caution": "Some of these results are doubtful; see the notes after them.", "structure": {"cell": {"a": 12.076, "b": 5.996, "c": 4.631, "beta": 92.21}, "sites": [["Cu", "2a", 0, 0, 0], ["Cu", "4f", 0.25, 0.25, 0.5], ["Ge", "2d", 0, 0.5, 0.5], ["Cl", "4i", 0.1806, 0, 0.1837], ["F", "4i", 0.3732, 0, 0.6929], ["F", "8j", 0.0578, 0.2831, 0.7327]], "relaxed_in": "r²SCAN+U (U = 3 eV on Cu)", "starting_structure": "a calculated one from the Alexandria database"}, "values": {"sites": {"Cu1": {"Vzz_1e21_V_per_m2": 13.0, "asymmetry": 0.29, "Vzz_axis": "towards a neighbouring Cl", "isotope": "63Cu", "quadrupole_coupling_size_MHz": 69.4, "highest_NQR_line_MHz": 35.2}, "Cu2": {"Vzz_1e21_V_per_m2": -3.53, "asymmetry": 0.4, "Vzz_axis": "at 20° to its shortest bond (to Cl)", "isotope": "63Cu", "quadrupole_coupling_size_MHz": 18.8, "highest_NQR_line_MHz": 9.63}, "Ge": {"Vzz_1e21_V_per_m2": 1.17, "asymmetry": 0.12, "isotope": "73Ge", "quadrupole_coupling_size_MHz": 5.54, "highest_NQR_line_MHz": 0.922}, "Cl": {"Vzz_1e21_V_per_m2": 12.5, "asymmetry": 0.51, "isotope": "35Cl", "quadrupole_coupling_size_MHz": 24.7, "highest_NQR_line_MHz": 12.9}, "F1": {"Vzz_1e21_V_per_m2": 12.7, "asymmetry": 0.05}, "F2": {"Vzz_1e21_V_per_m2": 14.4, "asymmetry": 0.32}}}, "ground_state": {"method": "r²SCAN+U", "program": "our DFT code", "energy_above_hull_meV_per_atom": 67, "magnetic_order": "ferromagnetic"}, "repeats": [{"of": "a calculation of field gradients", "report": ["Electric field gradients at Cu, by VASP in r²SCAN+U, for the crystal at rest. Vzz is the tensor's principal value of largest size, in 10²¹ V/m², and η its asymmetry. C_Q is the size of eQVzz/h, for ⁶³Cu, which has spin 3/2 and Q = −220 mb. Every atom is held where it was in our DFT code's calculation of the field gradients.", "Cu1: Vzz = +13.1 towards a neighbouring Cl and η = 0.30, so ⁶³Cu has C_Q = 69.8 MHz and its NQR line at 35.4 MHz.", "Cu2: Vzz = −3.48 at 20° to its shortest bond (to Cl) and η = 0.36, so ⁶³Cu has C_Q = 18.5 MHz and its NQR line at 9.45 MHz.", "Of these sites Cu1 counts, since its gradient is the largest.", "Vzz at other sites: Ge +1.13, Cl +11.6, F1 +12.9, F2 +14.5.", "VASP can't search for the lowest filling of the d orbitals, so it was started from the one that our DFT code found, and kept that.", "In our tests in r²SCAN, gradients of over 10²¹ V/m² differed between the two codes by 2.5% in the median, and by 14% or more at one site in ten.", "The number of sites follows from the structure, which the repeat holds, so it isn't checked."], "run_times": {"this_calculation": ["Our DFT code, r²SCAN+U single point, 3 runs (12 atoms, spin-polarised): from 10 s (36 k-points, light settings) to 30 s (60 k-points) on 4 vCPUs (Intel Xeon), summing to 63 s.", "Our DFT code, r²SCAN+U single point (12 atoms, 560 k-points, spin-polarised): 29 s on 16 vCPUs (Intel Xeon).", "Our DFT code, r²SCAN+U search for the lowest filling of the orbitals, 2 runs (12 atoms, 18 k-points, spin-polarised, light settings): 24 s to 2.2 min each on 4 vCPUs (Intel Xeon)."]}}], "notes_on_the_results": {"notes": ["By Löwdin's projections, Cu1's d orbitals hold 9.54 electrons, and dxy + dx²−y² − (dxz + dyz)/2 − dz² is +0.42, with z along the axis of Vzz; Cu2's d orbitals hold 9.79 electrons, and dxy + dx²−y² − (dxz + dyz)/2 − dz² is +0.12, with z along the axis of Vzz. These counts move charge from anions to cations, so they compare only between sites with like neighbours, and to about 0.03 electron. A positive imbalance makes Vzz more positive, but uneven p orbitals, which aren't counted, often outweigh it.", "At Ge, Cl, F1 and F2, a coarser mesh of k-points may change the gradient by up to a quarter, or by 0.04 × 10²¹ V/m² where it is small.", "The remaining notes are on the crystal's structure and ground state.", "The electrons with a U may settle in several states, and this is the lowest that a search found in this cell.", "The crystal comes out as a metal with its U, which suits insulators: a U favours moments, and an order of charges or orbitals that would open a gap can be missed."]}, "run_times": {"this_property": ["Our DFT code, r²SCAN+U single point with electric field gradients, 2 runs (12 atoms, spin-polarised): 97 s (560 k-points) and 3.0 min (1,152 k-points) on 16 vCPUs (Intel Xeon).", "Our DFT code, r²SCAN+U single point (12 atoms, 576 k-points, spin-polarised): 2.0 min on 16 vCPUs (Intel Xeon).", "Together these used 1.8 vCPU-hours."]}}